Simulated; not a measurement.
{"material": "amorphous Sc₀.₈Hf₀.₂O₁.₆ on GaN", "family": "amorphous insulators on GaN and silicon carbide", "design": {"channel": "GaN", "host": "Sc", "guest": "Hf", "share": 0.2, "nitrogen": 0}, "what": "one cell of amorphous Sc₀.₈Hf₀.₂O₁.₆", "formula": "Hf8Sc32O64", "method": "Quenched from the melt with the learned potential PET-MAD, which also gave the vibrations, and relaxed with its cell in r²SCAN (our DFT code). The gap with vibrations is from one snapshot, so its difference from the gap at rest is noisy. A gap is at Γ. It passes over one filled level for every 20 anions, and up to as many empty ones that are spread over fewer than ten atoms. Our DFT code is version 0.2.0, and VASP is version 6.6.1, in our patched build r10. PET-MAD gives forces in two ways, as the gradient of its energy and by a quicker direct prediction, which needn't agree with it. This cell was quenched with the gradient, and the glasses in the method's own check against measurements with the direct forces. The optical permittivity is from r²SCAN in VASP.", "check_against_measurements": {"summary": "Barriers for holes were compared with 18 photoemission values from three groups, mostly of simple oxides on GaN. A change of insulator within one group's values was 0.63 eV off, against 1.03 eV for predicting no change, but among the metal oxides alone it was hardly better than predicting no change. Barriers for electrons failed the same check (1.6 eV off, no better than no change), and oxynitrides, the interface's own dipole and the other properties are unchecked.", "properties": {"barrier for holes": {"bar": "missed, with an error in a change of 0.63 eV, where 0.5 was allowed and predicting no change gives 1.03", "least_change_taken_as_resolved": "0.65 eV"}}, "failed": {"barrier for electrons": "an error in a change of 1.63 eV, against a bar of 0.50 and 1.60 for predicting no change"}}, "known_limit": "Against 12 measured cases on GaN and SiC, ten of this method's conduction edges were within about 0.8 eV, as often high as low. MgO's was about 3 eV too low, and that of an oxide of Al and Ti 1.5 eV too high. So a change in the barrier for electrons between insulators was no better than predicting none.", "caveats": ["By our own rule, a cell is partly crystallised if its cations' strongest Bragg peak is over half a perfect crystal's. Glassy ones have 0.15 to 0.4 of it, and some lie between.", "The hybrid's gaps of these glasses can miss those of real films by about 2 eV either way. Silica's is 9.9 eV against a measured 8.9 (Afanas'ev and Stesmans, 2000), and MgO's barriers on GaN are 2.3 eV for holes and 0.1 for electrons, against a measured 1.2 and 2.8 (Supardan and colleagues, 2019)."], "quench_ps": 13.8, "partly_crystallised": false, "density_g_cm3": 5.049, "optical_permittivity_zz": 4.305, "gap_ev": {"r2scan": 4.143, "hse06": 5.282, "dielectric_dependent_pbe0": 5.874, "dielectric_dependent_pbe0_with_vibrations": 5.739}, "cations": {"Hf": {"anions_around": 6.75, "median_bond_angstrom": 2.127}, "Sc": {"anions_around": 6.031, "median_bond_angstrom": 2.116}}, "largest_force_left_ev_angstrom": 0.057, "structure_from_learned_potential": {"lattice_angstrom": [[10.864, 0.0, 0.0], [0.0, 10.864, 0.0], [0.0, 0.0, 10.864]], "sites_fractional": [["Hf", 0.9639, 0.256, 0.4168], ["O", 0.4086, 0.6925, 0.9647], ["O", 0.2311, 0.4832, 0.6977], ["Sc", 0.3094, 0.8133, 0.0973], ["Sc", 0.2011, 0.3753, 0.381], ["O", 0.9295, 0.0054, 0.1158], ["O", 0.1912, 0.2511, 0.8226], ["Sc", 0.6077, 0.7256, 0.5936], ["O", 0.2508, 0.4059, 0.1875], ["O", 0.6302, 0.3804, 0.4699], ["O", 0.3522, 0.9577, 0.4569], ["Sc", 0.5223, 0.0121, 0.0754], ["O", 0.7865, 0.4712, 0.2743], ["O", 0.9257, 0.5536, 0.8232], ["Sc", 0.4561, 0.8322, 0.8405], ["Hf", 0.1675, 0.3675, 0.0015], ["Sc", 0.8737, 0.9822, 0.5224], ["O", 0.7111, 0.6226, 0.7103], ["Hf", 0.3702, 0.5408, 0.8438], ["Sc", 0.8128, 0.0631, 0.2495], ["O", 0.4236, 0.1685, 0.7654], ["Hf", 0.5265, 0.2967, 0.8572], ["Sc", 0.8579, 0.2454, 0.8974], ["O", 0.0219, 0.4188, 0.3372], ["O", 0.4432, 0.6646, 0.7214], ["O", 0.5361, 0.1324, 0.5131], ["O", 0.1367, 0.9857, 0.0212], ["Sc", 0.495, 0.2807, 0.4199], ["O", 0.8379, 0.0624, 0.8948], ["O", 0.209, 0.7773, 0.3168], ["O", 0.108, 0.9834, 0.2759], ["O", 0.2487, 0.1928, 0.0731], ["Sc", 0.1751, 0.03, 0.4417], ["Sc", 0.6246, 0.5247, 0.3495], ["O", 0.5723, 0.8539, 0.4326], ["Sc", 0.4171, 0.0276, 0.6277], ["O", 0.6927, 0.3058, 0.7781], ["O", 0.9255, 0.2169, 0.2327], ["Sc", 0.1584, 0.854, 0.6994], ["Hf", 0.4084, 0.2999, 0.1344], ["O", 0.5255, 0.1954, 0.0197], ["Hf", 0.9701, 0.9356, 0.9346], ["Sc", 0.7302, 0.2552, 0.5835], ["Sc", 0.0639, 0.169, 0.69], ["Sc", 0.5293, 0.5932, 0.087], ["O", 0.2215, 0.5583, 0.4116], ["Sc", 0.7378, 0.7931, 0.0248], ["O", 0.0427, 0.4951, 0.0891], ["O", 0.3595, 0.3735, 0.963], ["Sc", 0.8754, 0.707, 0.7129], ["Sc", 0.2499, 0.068, 0.896], ["Sc", 0.1846, 0.5965, 0.2226], ["Sc", 0.7109, 0.7977, 0.3338], ["O", 0.7858, 0.8447, 0.6136], ["O", 0.0619, 0.8856, 0.5402], ["O", 0.3147, 0.93, 0.7594], ["O", 0.9559, 0.2997, 0.758], ["O", 0.786, 0.0902, 0.6529], ["O", 0.8223, 0.8297, 0.854], ["O", 0.4841, 0.6294, 0.4601], ["O", 0.5463, 0.4781, 0.919], ["O", 0.1457, 0.7299, 0.0941], ["O", 0.7329, 0.6497, 0.4432], ["O", 0.443, 0.4033, 0.7233], ["O", 0.7923, 0.3817, 0.0004], ["O", 0.5156, 0.4347, 0.21], ["O", 0.9925, 0.6744, 0.3156], ["Sc", 0.0385, 0.6386, 0.96], ["O", 0.2482, 0.1254, 0.6016], ["O", 0.0129, 0.1087, 0.5217], ["Sc", 0.3923, 0.7681, 0.3545], ["Sc", 0.893, 0.5426, 0.4111], ["O", 0.372, 0.6584, 0.1969], ["O", 0.6899, 0.6352, 0.9833], ["O", 0.3763, 0.9494, 0.9802], ["O", 0.6516, 0.9871, 0.2146], ["O", 0.0807, 0.0166, 0.7926], ["O", 0.0529, 0.7775, 0.8276], ["O", 0.5535, 0.8992, 0.6948], ["O", 0.4226, 0.9078, 0.2166], ["O", 0.8734, 0.3729, 0.5344], ["O", 0.0157, 0.2563, 0.0197], ["Sc", 0.8996, 0.3933, 0.1506], ["Sc", 0.0214, 0.8311, 0.2143], ["O", 0.9813, 0.6117, 0.5746], ["O", 0.8617, 0.9089, 0.3426], ["O", 0.4541, 0.1776, 0.268], ["O", 0.6339, 0.6982, 0.2033], ["Sc", 0.5046, 0.0109, 0.3569], ["O", 0.3526, 0.3633, 0.4928], ["Sc", 0.1104, 0.715, 0.4643], ["Sc", 0.7318, 0.5078, 0.8612], ["Sc", 0.3404, 0.5729, 0.5659], ["Hf", 0.0868, 0.1218, 0.1561], ["O", 0.1954, 0.5377, 0.9199], ["O", 0.7998, 0.1497, 0.4212], ["O", 0.1153, 0.3257, 0.5629], ["O", 0.147, 0.2, 0.3351], ["Hf", 0.2948, 0.3008, 0.6684], ["O", 0.2428, 0.7266, 0.5916], ["O", 0.9218, 0.7783, 0.057], ["Sc", 0.7217, 0.9594, 0.7674], ["Sc", 0.0221, 0.4544, 0.6729], ["O", 0.6093, 0.9105, 0.9462]]}, "structure_after_r2scan": {"lattice_angstrom": [[10.986, 0.199, 0.055], [0.199, 10.793, -0.277], [0.055, -0.277, 10.802]], "sites_fractional": [["Hf", 0.9653, 0.2553, 0.4155], ["O", 0.3987, 0.7045, 0.965], ["O", 0.234, 0.483, 0.6967], ["Sc", 0.296, 0.8249, 0.0964], ["Sc", 0.2016, 0.3704, 0.3815], ["O", 0.934, 0.0038, 0.1153], ["O", 0.1957, 0.2558, 0.8215], ["Sc", 0.6114, 0.7281, 0.5903], ["O", 0.2473, 0.3999, 0.1885], ["O", 0.6283, 0.3756, 0.4828], ["O", 0.3529, 0.9446, 0.4543], ["Sc", 0.5176, 0.0164, 0.0776], ["O", 0.7895, 0.4677, 0.2798], ["O", 0.9223, 0.5606, 0.8257], ["Sc", 0.4549, 0.8343, 0.8382], ["Hf", 0.1697, 0.3665, 0.9998], ["Sc", 0.8699, 0.9874, 0.5221], ["O", 0.7097, 0.634, 0.7183], ["Hf", 0.3647, 0.5446, 0.846], ["Sc", 0.8096, 0.0602, 0.2465], ["O", 0.4315, 0.1712, 0.7573], ["Hf", 0.5279, 0.3007, 0.8573], ["Sc", 0.8584, 0.2551, 0.8926], ["O", 0.0232, 0.4145, 0.3361], ["O", 0.4366, 0.6633, 0.7264], ["O", 0.5198, 0.1257, 0.5005], ["O", 0.1407, 0.9806, 0.0151], ["Sc", 0.5038, 0.2782, 0.4054], ["O", 0.8349, 0.0728, 0.8988], ["O", 0.221, 0.7713, 0.3295], ["O", 0.1164, 0.9729, 0.2633], ["O", 0.2502, 0.1889, 0.0682], ["Sc", 0.1748, 0.0135, 0.4366], ["Sc", 0.6252, 0.5173, 0.3563], ["O", 0.5835, 0.8548, 0.4275], ["Sc", 0.4173, 0.0235, 0.6242], ["O", 0.6963, 0.3199, 0.7845], ["O", 0.9243, 0.2127, 0.2322], ["Sc", 0.1568, 0.8573, 0.7031], ["Hf", 0.4074, 0.2934, 0.1344], ["O", 0.5302, 0.1966, 0.0128], ["Hf", 0.9711, 0.9441, 0.9302], ["Sc", 0.7378, 0.272, 0.59], ["Sc", 0.0737, 0.17, 0.6849], ["Sc", 0.5208, 0.6078, 0.083], ["O", 0.224, 0.552, 0.4124], ["Sc", 0.7368, 0.8263, 0.0182], ["O", 0.0442, 0.4978, 0.0904], ["O", 0.3651, 0.3761, 0.9686], ["Sc", 0.8747, 0.7106, 0.7144], ["Sc", 0.2492, 0.0702, 0.8976], ["Sc", 0.1862, 0.5949, 0.2221], ["Sc", 0.7133, 0.7855, 0.3253], ["O", 0.7919, 0.8505, 0.6157], ["O", 0.0665, 0.8883, 0.5404], ["O", 0.3139, 0.9331, 0.7594], ["O", 0.9576, 0.3019, 0.7531], ["O", 0.7747, 0.0974, 0.6527], ["O", 0.8242, 0.8428, 0.8537], ["O", 0.4866, 0.6301, 0.469], ["O", 0.546, 0.4868, 0.926], ["O", 0.14, 0.7323, 0.1002], ["O", 0.7361, 0.6509, 0.4483], ["O", 0.4432, 0.4036, 0.7264], ["O", 0.8005, 0.3995, 0.0025], ["O", 0.5077, 0.4014, 0.2476], ["O", 0.9958, 0.6739, 0.319], ["Sc", 0.0343, 0.6416, 0.9645], ["O", 0.2471, 0.12, 0.5996], ["O", 0.011, 0.1083, 0.5183], ["Sc", 0.4083, 0.7495, 0.34], ["Sc", 0.8973, 0.5452, 0.4149], ["O", 0.3615, 0.6441, 0.1847], ["O", 0.6755, 0.6644, 0.9973], ["O", 0.3743, 0.9562, 0.9846], ["O", 0.6717, 0.9512, 0.1808], ["O", 0.0768, 0.025, 0.7939], ["O", 0.0516, 0.7811, 0.8298], ["O", 0.5518, 0.8958, 0.6883], ["O", 0.4296, 0.8912, 0.2086], ["O", 0.8776, 0.3824, 0.5357], ["O", 0.0194, 0.256, 0.0214], ["Sc", 0.9084, 0.393, 0.1524], ["Sc", 0.0098, 0.8287, 0.2151], ["O", 0.9853, 0.613, 0.5778], ["O", 0.8586, 0.9088, 0.3399], ["O", 0.4628, 0.1524, 0.2472], ["O", 0.5967, 0.6686, 0.2416], ["Sc", 0.4933, 0.0004, 0.3574], ["O", 0.3554, 0.3529, 0.4888], ["Sc", 0.1154, 0.712, 0.4669], ["Sc", 0.728, 0.5249, 0.8721], ["Sc", 0.3428, 0.5713, 0.5679], ["Hf", 0.0893, 0.1203, 0.1557], ["O", 0.1929, 0.5357, 0.9217], ["O", 0.8001, 0.1543, 0.421], ["O", 0.1184, 0.325, 0.5605], ["O", 0.1466, 0.192, 0.3323], ["Hf", 0.301, 0.2993, 0.6632], ["O", 0.2371, 0.7207, 0.6026], ["O", 0.9133, 0.7754, 0.0591], ["Sc", 0.7167, 0.9675, 0.7643], ["Sc", 0.0248, 0.4571, 0.675], ["O", 0.6035, 0.9247, 0.9297]]}, "run_times": ["r²SCAN and HSE06 on the channel's crystal in our DFT code (4 atoms): 11 s on 16 vCPUs (Intel Xeon).", "melt and quench of the insulator on the channel with PET-MAD, 10 runs (281 atoms): 545 to 2,305 s each on 16 vCPUs (AMD EPYC, Intel Xeon).", "r²SCAN relaxation of the stack in our DFT code, 10 runs (371 atoms): 350 to 603 s each on 16 vCPUs (AMD EPYC, Intel Xeon).", "melt, quench and vibrations of the glass with PET-MAD, on its energy's gradient, 6 runs (104 atoms): 3,239 to 3,490 s each on 4 vCPUs (AMD EPYC).", "r²SCAN relaxation of the glass in our DFT code, 6 runs (104 atoms): 71 to 275 s each on 16 vCPUs (AMD EPYC, Intel Xeon).", "levels of the glass in our DFT code, once with HSE06 and twice with dielectric-dependent PBE0, 6 runs (104 atoms): 280 to 722 s each on 16 vCPUs (AMD EPYC, Intel Xeon)."]}